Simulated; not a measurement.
{"formula": "Ta5Ge3", "space_group": "I4/mcm", "property": "thermal expansion", "method": {"name": "the quasi-harmonic approximation to first order (Grüneisen's relation), by finite displacements in r²SCAN", "program": "The DFT code for the forces and stresses, with our own scripts for the phonons and their sums", "known_error": "In our test of r²SCAN on 24 metals, mostly elements, the mean coefficient near 300 K was typically 10% from the measured one, and nine in ten were within 27%, while along an axis r²SCAN and PBEsol differed by up to 7 × 10⁻⁶/K in seven metals, and by 17 in a layered one."}, "notes": ["The phonons are frozen waves at 2 special wavevectors, in supercells of up to 32 atoms, with the crystal pulled and pushed by up to 0.8%.", "The modes and the stiffness are kept as at 0 K, so above 300 K a real crystal's coefficient usually rises further than these do.", "The full quasi-harmonic approximation, which lets the crystal soften as it swells and here, as a simplification, takes each frequency as a straight line in the strain, is no surer than the first order.", "In our test, a finer set of wavevectors typically moved the Grüneisen parameter of a group of modes by under 0.1, but by up to 0.4, and its mean frequency by up to 6%.", "The listed modes are at the volume of 0 K, and their Grüneisen parameters are for pressure from all sides. A single mode's is less sure than a group's, above all at a low frequency.", "In a metal the axes are much less sure than their mean.", "Left out are defects, melting and other changes of phase, and any anharmonicity beyond the modes' shift with strain.", "A mean coefficient is over the directions, and at one temperature unless a range is named. The bulk moduli are Reuss's bound. Those at 0 and 300 K are the static lattice's at those temperatures' volumes, so they have only the softening that comes from swelling. The modes are grouped by frequency, and their Grüneisen parameters are weighted by heat capacity. Those, the thermal pressures and any compliances are at the volume of 0 K with zero-point motion, and the mean coefficient is the thermal pressure over three times the modulus there.", "Wavevectors q are in the reciprocal axes of the conventional cell. After ≡ comes the shortest equivalent one.", "The values leave out spin–orbit coupling."], "values": {"mean_linear_expansion_at_300_K_1e-6_per_K": 7.6, "expansion_by_axis_at_300_K_1e-6_per_K": {"a": 5.3, "b": 5.3, "c": 12.2}, "thermal_pressure_by_axis_at_300_K_MPa_per_K": {"a": 4.2, "b": 4.2, "c": 5.3}, "compliances_at_0_K_per_TPa": {"S11 + S12": 2.19, "S13": -0.75, "S33": 3.49}, "mean_linear_expansion_by_temperature_1e-6_per_K": {"100 K": 5.4, "200 K": 7.1, "300 K": 7.6, "400 K": 7.8, "500 K": 7.9, "700 K": 8.0, "1000 K": 8.1, "1300 K": 8.1}, "mean_linear_expansion_from_300_to_1000_K_1e-6_per_K": 7.9, "fully_quasi_harmonic_expansion_at_300_K_1e-6_per_K": 7.9, "mean_gruneisen_parameter_at_300_K": 1.95, "mean_frequency_by_third_of_the_modes_cm-1": {"lowest": 94, "middle": 143, "highest": 241}, "gruneisen_parameter_by_third_of_the_modes": {"lowest": 2.3, "middle": 1.9, "highest": 1.6}, "part_of_mean_expansion_by_third_of_the_modes_1e-6_per_K": {"lowest": 3.0, "middle": 2.5, "highest": 2.0}, "thermal_pressure_at_300_K_MPa_per_K": 4.7, "zero_point_swelling_percent_of_volume": 0.26, "volume_at_300_K_Å3_per_atom": 16.59, "density_at_300_K_g_per_cm3": 14.04, "static_bulk_modulus_GPa": 208, "bulk_modulus_at_0_K_GPa": 206, "bulk_modulus_at_300_K_GPa": 202, "heat_capacity_at_constant_pressure_at_300_K_J_per_K_mol_atoms": 24.2, "specific_heat_at_300_K_J_per_g_K": 0.173, "electrons_part_of_heat_capacity_J_per_K_mol_atoms": 0.3, "calculated_wavevectors": [{"at": "q = (0, 0, 1) ≡ (1, 0, 0)", "percent_of_zone": 50.0, "modes_as_cm-1_and_gruneisen_parameter": [[68, 1.6], [69, 3.6], [69, 3.6], [71, 1.1], [73, 1.1], [84, 1.8], [84, 1.8], [86, 2.8], [86, 2.8], [98, 1.9], [98, 1.9], [108, 2.6], [109, 1.3], [115, 2.8], [115, 2.8], [116, 1.9], [124, 2.8], [130, 1.5], [134, 1.9], [134, 2.1], [136, 1.9], [136, 1.9], [139, 2.2], [142, 1.9], [142, 1.9], [152, 1.4], [152, 1.4], [159, 1.8], [159, 2.3], [161, 2.6], [164, 1.7], [165, 1.8], [165, 1.8], [181, 1.68], [231, 1.61], [231, 1.61], [233, 1.33], [235, 1.47], [235, 1.47], [238, 1.71], [245, 1.68], [249, 1.78], [249, 1.78], [253, 1.54], [269, 1.65], [269, 1.65], [275, 1.82], [290, 1.89]]}, {"at": "q = (1/2, 0, 1/2)", "percent_of_zone": 50.0, "modes_as_cm-1_and_gruneisen_parameter": [[75, 2.5], [75, 2.5], [84, 2.6], [84, 2.6], [89, 2.6], [89, 2.6], [99, 2.5], [99, 2.5], [99, 2.1], [99, 2.1], [108, 2.3], [108, 2.3], [114, 2.2], [114, 2.2], [120, 2.0], [120, 2.0], [123, 2.0], [123, 2.0], [124, 1.8], [124, 1.8], [133, 2.1], [133, 2.1], [136, 2.0], [136, 2.0], [140, 2.4], [140, 2.4], [148, 1.8], [148, 1.8], [154, 1.8], [154, 1.8], [168, 1.9], [168, 1.9], [196, 1.48], [196, 1.48], [235, 1.52], [235, 1.52], [238, 1.68], [238, 1.68], [241, 1.62], [241, 1.62], [248, 1.55], [248, 1.55], [251, 1.74], [251, 1.74], [258, 1.68], [258, 1.68], [264, 1.67], [264, 1.67]]}]}, "structure": {"cell": {"a": 10.106, "c": 5.16}, "sites": [["Ta", "4b", 0, 0.5, 0.25], ["Ta", "16k", 0.0745, 0.2231, 0], ["Ge", "4a", 0, 0, 0.25], ["Ge", "8h", 0.1667, 0.6667, 0]], "relaxed_in": "r²SCAN", "starting_structure": "a calculated one from the Materials Project"}, "ground_state": {"method": "r²SCAN", "program": "dft", "energy_above_hull_meV_per_atom": 21, "magnetic_order": "none"}, "notes_on_the_results": {"notes": ["The wavevectors were chosen by the learned potentials PET-OMAD and PET-MAD, which give 8.2 and 8.8 × 10⁻⁶/K for the mean coefficient, on structures that the potentials relaxed and DFT didn't. In our tests such a set typically missed a denser one's mean coefficient by 1%, and one time in ten by 4%, and an axis by three times as much.", "No mode at these wavevectors has a negative Grüneisen parameter.", "In DFT the crystal has no imaginary mode at the wavevectors that were calculated for these numbers, near the volume that zero-point motion gives it. The electrons are smeared by 0.25 eV, which can hide an instability that comes from states near the Fermi level. The crystal is stable throughout the zone in the learned potentials PET-OMAD, PET-MAD and PET-OMat, on structures that the potentials relaxed and DFT didn't.", "A separate calculation of its harmonic spectrum, by frozen waves, found no imaginary mode at its own wavevectors.", "The remaining notes are on the crystal's structure and ground state.", "The crystal lies 21 meV per atom above another structure of this formula, one from our own calculations in space group I4/mcm too but with its atoms arranged differently.", "Spin–orbit coupling takes the ground state's density of states at the Fermi level from 0.41 to 0.32 per eV per atom."]}, "run_times": {"this_property": ["The learned potential PET-OMAD, relaxation, and quasi-harmonic phonons in supercells (16-atom unit cell): 1.8 min on 4 vCPUs (Intel Xeon).", "The learned potential PET-MAD, relaxation, and quasi-harmonic phonons in supercells (16-atom unit cell): 2.6 min on 4 vCPUs (Intel Xeon).", "The learned potential PET-OMat, relaxation, and quasi-harmonic phonons in supercells (16-atom unit cell): 96 s on 4 vCPUs (Intel Xeon).", "r²SCAN single point, 16 runs (16 atoms, 160 k-points): 17 to 33 s each on 4 vCPUs (AMD EPYC), summing to 6.9 min.", "r²SCAN single point, 68 runs (32 atoms): from 37 s (60 k-points) to 2.6 min (72 k-points) on 16 vCPUs, summing to 74 min.", "Together these used 21 vCPU-hours."]}}